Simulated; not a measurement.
{"formula": "ScMg16Al12", "space_group": "I-43m", "property": "Bader charges", "method": {"name": "r²SCAN, with Bader's analysis of the density", "program": "our DFT code", "known_error": "In our tests on over 100 crystals, our DFT code's and VASP's mean charges of an element differed by 0.01 e in the median, and by about 0.3 e at most, in perchlorates, where our DFT code's match a calculation with all the electrons."}, "notes": ["A Bader charge is not an oxidation state: in a salt it's usually smaller, and in an alloy it also counts how the atoms share the space.", "Our own script averages the atoms' charges, and gives any maximum of the density on a bond between two like atoms of a non-metal or metalloid to those atoms.", "Electrons between the atoms, as in an electride, count as an atom's unless the density has a maximum there."], "caution": "The crystal's structure or ground state is in some doubt; see the notes after the results.", "structure": {"cell": {"a": 10.43}, "sites": [["Sc", "2a", 0, 0, 0], ["Mg", "8c", 0.1755, 0.1755, 0.1755], ["Mg", "24g", 0.1425, 0.1425, 0.4609], ["Al", "24g", 0.0899, 0.0899, 0.7244]], "relaxed_in": "r²SCAN", "starting_structure": "a calculated one from the Materials Project"}, "values": {"mean_charges_e": {"Sc": 1.34, "Mg": 1.37, "Al": -1.94}, "mean_basin_volumes_Å3": {"Sc": 13.3, "Mg": 8.2, "Al": 35.2}}, "ground_state": {"method": "r²SCAN", "program": "our DFT code", "energy_above_hull_meV_per_atom": 18, "magnetic_order": "none"}, "notes_on_the_results": {"notes": ["The remaining notes are on the crystal's structure and ground state.", "Learned potentials relaxed some other structures of this formula and put them higher, and DFT didn't calculate them, so one may still be lower."]}, "run_times": {"this_property": ["Our DFT code, r²SCAN single point with Bader charges (29 atoms, 6×6×6 k-mesh): 24 s on 16 vCPUs (Intel Xeon)."]}}